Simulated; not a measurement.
{"formula": "InS", "space_group": "P6_3/mmc", "property": "orbital make-up of the electronic states", "method": {"name": "r²SCAN+rVV10, with Löwdin's projections of the states", "program": "our DFT code", "known_error": "In our tests on 61 crystals, our DFT code and VASP agreed within 0.05 eV on a centre and 1 point on a share nine times in ten, but another choice of orbitals often changes a share by 10 to 60% of itself, and typically moves a centre by 0.1 eV, or by 0.3 for an early metal's d and 0.7 for a metal's p."}, "notes": ["Our DFT code projects the states on free atoms' orbitals, made orthogonal by Löwdin's method, and our own script averages over energy, so counts and shares are approximate.", "A shell's centre is the mean energy of the middle 80% of its filled states, over all its element's atoms, and its marks are the means around their 10% and 90% points. Its count includes its share of the bonds, so a formally empty shell has one too.", "Energies are from the valence-band top, and states are counted down to −17 eV. A shell may have gaps between its marks, so its centre is a mean and needn't be a level. Weight in a distant band can pull a mark far out, and the centre too.", "The shares of the highest filled and the lowest empty state are means over any states that are degenerate with them. Those within 0.3 eV can differ, since a flatter band nearby can outweigh that state.", "The rest of the states lies in shells that aren't named, such as most elements' outer s, or in no orbital, as between the atoms.", "These states are calculated without spin–orbit coupling, which would split In 5p.", "The remaining notes are on the crystal's structure and ground state.", "The gap in r²SCAN+rVV10 is typically 20 to 30% too narrow, by our tests."], "values": {"filled_shells": {"In 5s": {"electrons_per_atom": 1.1, "centre_eV": -5.67, "lower_mark_eV": -10.8, "upper_mark_eV": -2.1}, "In 5p": {"electrons_per_atom": 1.6, "centre_eV": null, "lower_mark_eV": null, "upper_mark_eV": -1.3}, "S 3p": {"electrons_per_atom": 4.6, "centre_eV": -2.91, "lower_mark_eV": -5.6, "upper_mark_eV": -1.3}}, "shares_within_0.3_eV_of_the_valence_band_top_percent": {"S 3p": 75, "In 5p": 16, "In 5s": 6, "the rest": 3}, "shares_within_0.3_eV_of_the_conduction_band_bottom_percent": {"In 5s": 44, "S 3p": 23, "In 5p": 12, "the rest": 21}, "shares_of_the_highest_filled_state_percent": {"S 3p": 77, "In 5p": 16, "In 5s": 4, "the rest": 3}, "shares_of_the_lowest_empty_state_percent": {"In 5s": 46, "S 3p": 17, "In 5p": 13, "the rest": 24}}, "structure": {"cell": {"a": 3.869, "c": 16.309}, "sites": [["In", "4f", "1/3", "2/3", 0.1645], ["S", "4f", "1/3", "2/3", 0.5928]], "relaxed_in": "r²SCAN+rVV10", "starting_structure": "a guess, made by putting other elements into another crystal's structure, and relaxing or resizing it with learned potentials"}, "ground_state": {"method": "r²SCAN+rVV10", "program": "our DFT code", "energy_above_hull_meV_per_atom": 13, "magnetic_order": "none"}, "notes_on_the_results": {"notes": ["Part of In 5p lies far down, among the s bands, which pull its lower mark down to −12.8 eV, and can pull its centre too, which comes out at −4.59 eV, so neither is given as a value.", "The remaining notes are on the crystal's structure and ground state.", "The crystal lies 13 meV per atom above another structure of this formula, a measured one (COD 1540925) in space group Pnnm."]}, "run_times": {"this_property": ["Our DFT code, r²SCAN+rVV10 single point with density of states (8 atoms, 192 k-points, 1,156-point k-mesh for the density of states): 10 s on 16 vCPUs (AMD EPYC)."]}}